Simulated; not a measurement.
{"material": "amorphous SiO₂/largely crystalline HfO₂ with an oxide layer of 50% Cs and 50% Hg", "family": "dipole layers between amorphous silica and largely crystalline hafnia", "design": {"dopant": "Hg", "codopant": "Cs", "share": 50}, "added_cations_1e14_per_cm2": {"Cs": 3.63, "Hg": 3.63}, "method": "Learned potentials made this structure. NEP89 quenched the two films, and PET-MAD relaxed them, and then, with every mass set to 25 u, melted the middle of the stack at 5000 K, held it at 3200 K for 4.5 ps, cooled it to 1400 K in 9 ps and then to 100 K, and relaxed it. r²SCAN at 500 eV (PAW, Γ point, dipole correction) then relaxed it for up to 12 steps, towards 0.12 eV/Å. Atoms tagged 0 stayed where the potentials put them, and those tagged 2 moved as one body. The undoped stacks' and crystalline oxides' values were calculated beforehand in the DFT code, with the same PAW files. A threshold shift is the vacuum step of a blank, which is the same stack with a layer of HfO₂, less this stack's.", "check_against_measurements": "This method missed its check: for six elements, differences between mean shifts were 0.32 V off, where 0.25 was allowed and predicting no change gives 0.44. That supports a large change's direction, and not its size. The other quantities are unchecked. No measured shift was compared for Cs. No measured shift was compared for Hg.", "limits": "There is no silicon channel, gate metal or fixed charge, and the layer was put at the interface by hand. The potentials have no explicit long-range electrostatics. PET-MAD's energies favour large dipoles more than r²SCAN's do, so it probably exaggerates differences between layers. The slab's free faces can set its gap. The melt's height is fixed by an assumed volume for each oxide, which the added thickness mostly repeats.", "note": "This is one small glass. Its step scatters from glass to glass by 0.6 to 1.2 V, depending on the layer, so only the mean of many is a prediction. A state's shares are as the DFT code divides it among the atoms, and another division would give other shares.", "zero_of_the_shifts": "The blank only adds HfO₂ to HfO₂, which should shift nothing, yet its vacuum step lies 0.26 ± 0.05 V from that of the stack with no layer, for an unknown cause. So the zero of these shifts is unsure by about that much, and those from the blank were mostly more negative than the measured ones.", "threshold_shift_of_all_cells_V": {"mean": -1.656, "standard_error": 0.107, "cells": 99, "mean_from_the_stack_with_no_layer": -1.392}, "r2SCAN": {"vacuum_step_hafnia_less_silica_eV": 2.548, "slab_gap_eV": 0.423, "highest_filled_state_shares": {"O": 0.95, "Si": 0.0, "Hf": 0.05, "Hg": 0.0, "Cs": 0.0}, "lowest_empty_state_shares": {"O": 0.49, "Si": 0.08, "Hf": 0.0, "Hg": 0.42, "Cs": 0.01}, "threshold_shift_V": -4.25, "largest_force_left_eV_per_angstrom": 0.093, "dopants": {"Cs": {"effective_coordination_number": 6.2, "oxygen_bond_angstrom": 3.128, "share_of_its_oxygens_on_Si": 0.35, "share_of_its_oxygens_on_Hf": 0.75}, "Hg": {"effective_coordination_number": 2.02, "oxygen_bond_angstrom": 1.984, "share_of_its_oxygens_on_Si": 0.43, "share_of_its_oxygens_on_Hf": 0.43}}, "Si_O_Si_bridges": 43, "oxygens_on_one_Si": 9, "O_O_bonds": 0}, "structure_from_the_learned_potentials": {"cell_angstrom": [10.5, 10.5, 30.0], "elements": "O O O O O Si Si Si Si O Si Si O O O O O O O O Si Si O O Si Si O O O O Si O O Si Si O O Si O O Si Si Si Si O Si O O O O O O Si Si O O O Si O O O O O Si O O O O O Si O O Hf O Hf Hf Hf Hf O O O O O O O O O O O Hf O O O O O O O O O O O O O O Hf Hf Hf O O O O O Hf Hf Hf O O O O O Hf Hf Hf Hf Hf Hf O Hf O Hf Hf O O O O O Hf Hf O O Hf O O O O Hg Cs O Hg Hg Cs O O O Cs O Cs Hg", "tags": "01101001111001001110010101100011110000111111101110000111000000000011100122111121112121122122212112121221121221212121121212212222112211112122211211111111111111", "positions_angstrom": [[1.5, 6.109, 8.701], [10.169, 1.886, 11.972], [9.604, 9.756, 12.065], [9.453, 1.032, 5.374], [8.802, 7.222, 11.829], [4.208, 8.184, 6.38], [9.647, 2.476, 6.169], [8.781, 5.757, 11.15], [10.1, 8.24, 11.713], [3.565, 9.374, 10.429], [7.623, 3.871, 9.595], [3.072, 6.487, 8.568], [7.533, 4.379, 8.071], [7.364, 5.152, 10.622], [8.498, 3.562, 5.756], [2.8, 2.696, 7.694], [2.349, 1.665, 10.042], [1.131, 3.756, 11.061], [3.568, 5.79, 12.696], [9.347, 2.106, 7.732], [7.524, 4.675, 6.484], [10.082, 3.38, 11.305], [7.769, 8.031, 7.813], [3.629, 4.003, 10.556], [6.704, 9.218, 7.843], [0.118, 6.896, 9.05], [1.937, 0.619, 18.461], [3.265, 4.152, 5.609], [8.193, 6.123, 6.1], [9.105, 8.671, 5.573], [2.509, 2.906, 11.054], [5.608, 2.691, 12.474], [9.215, 0.509, 9.866], [6.362, 1.795, 11.368], [9.963, 10.041, 5.886], [0.976, 9.902, 5.366], [5.645, 8.907, 6.658], [2.952, 1.328, 8.558], [5.484, 0.467, 11.166], [2.953, 2.474, 12.551], [2.764, 2.018, 18.499], [3.692, 5.462, 11.219], [9.173, 0.682, 11.454], [4.333, 2.501, 13.47], [9.688, 5.816, 9.805], [2.338, 2.895, 6.137], [7.749, 1.219, 11.973], [3.683, 6.579, 10.088], [4.43, 3.504, 14.701], [3.351, 7.867, 7.733], [0.69, 3.065, 6.005], [9.98, 10.101, 7.508], [4.397, 5.188, 6.248], [4.847, 10.137, 9.926], [5.939, 9.142, 9.276], [1.754, 3.116, 19.165], [5.934, 4.643, 6.044], [2.359, 10.478, 5.982], [3.961, 5.355, 7.816], [3.424, 9.337, 5.56], [2.252, 0.192, 7.614], [2.692, 1.472, 5.387], [4.458, 0.77, 8.822], [8.807, 7.499, 6.706], [10.143, 7.243, 7.57], [4.354, 6.725, 5.633], [0.138, 8.142, 10.126], [9.092, 3.274, 10.031], [6.592, 2.684, 10.02], [9.003, 0.622, 8.29], [7.481, 0.161, 7.86], [0.823, 7.791, 12.667], [3.957, 5.008, 24.205], [5.107, 3.257, 24.63], [7.806, 8.586, 20.495], [4.979, 2.305, 16.34], [10.331, 3.286, 18.813], [10.319, 8.579, 16.268], [10.357, 3.267, 24.634], [2.497, 7.014, 18.514], [2.992, 2.359, 16.919], [9.998, 5.172, 19.091], [2.665, 3.265, 24.58], [9.315, 7.978, 14.649], [5.428, 5.009, 22.816], [0.161, 8.834, 18.376], [6.92, 1.92, 15.872], [5.426, 8.51, 22.813], [10.354, 10.266, 24.628], [5.442, 3.887, 19.467], [7.912, 10.264, 24.579], [7.954, 8.514, 22.622], [5.428, 1.512, 22.811], [4.384, 5.48, 19.931], [2.662, 10.262, 24.576], [9.228, 7.235, 20.1], [1.445, 6.827, 20.862], [2.706, 1.517, 22.621], [9.594, 1.381, 18.979], [2.704, 8.516, 22.616], [6.571, 3.079, 20.965], [5.104, 10.261, 24.626], [5.102, 6.759, 24.628], [5.334, 3.841, 17.451], [8.294, 1.354, 17.155], [1.292, 10.267, 23.103], [0.508, 6.909, 18.947], [7.955, 5.013, 22.624], [10.353, 6.763, 24.63], [6.889, 9.068, 18.771], [7.91, 6.767, 24.579], [9.09, 10.184, 20.651], [6.546, 3.261, 23.104], [5.425, 10.368, 19.213], [1.296, 3.267, 23.105], [9.226, 10.307, 16.432], [4.237, 8.866, 19.667], [7.957, 1.516, 22.623], [6.544, 10.418, 20.969], [7.914, 3.264, 24.581], [0.38, 10.362, 19.589], [3.955, 8.51, 24.202], [9.205, 8.514, 24.207], [8.35, 5.347, 20.489], [6.542, 6.761, 23.104], [9.208, 5.013, 24.208], [2.661, 6.766, 24.572], [3.96, 1.51, 24.204], [6.872, 6.799, 21.004], [8.055, 1.546, 20.531], [6.543, 10.262, 23.104], [0.176, 8.516, 22.817], [1.455, 10.17, 21.075], [1.611, 9.063, 15.618], [4.223, 1.971, 19.27], [9.189, 3.303, 20.539], [9.209, 1.516, 24.208], [3.335, 7.154, 20.286], [0.178, 1.52, 22.817], [2.706, 5.011, 22.619], [1.291, 6.765, 23.101], [9.56, 2.928, 16.97], [6.984, 1.429, 18.751], [0.176, 5.015, 22.815], [7.157, 4.885, 19.047], [2.447, 8.582, 11.816], [2.499, 5.744, 15.52], [5.448, 7.856, 14.024], [3.134, 9.794, 16.703], [7.412, 8.071, 14.323], [0.924, 1.538, 14.899], [4.289, 1.106, 14.331], [0.027, 6.726, 16.945], [9.442, 4.627, 12.167], [8.166, 4.806, 15.458], [4.894, 0.228, 17.18], [5.6, 6.93, 17.45], [4.856, 9.727, 14.058]]}, "structure_after_r2SCAN": {"cell_angstrom": [10.5, 10.5, 30.0], "elements": "O O O O O Si Si Si Si O Si Si O O O O O O O O Si Si O O Si Si O O O O Si O O Si Si O O Si O O Si Si Si Si O Si O O O O O O Si Si O O O Si O O O O O Si O O O O O Si O O Hf O Hf Hf Hf Hf O O O O O O O O O O O Hf O O O O O O O O O O O O O O Hf Hf Hf O O O O O Hf Hf Hf O O O O O Hf Hf Hf Hf Hf Hf O Hf O Hf Hf O O O O O Hf Hf O O Hf O O O O Hg Cs O Hg Hg Cs O O O Cs O Cs Hg", "tags": "01101001111001001110010101100011110000111111101110000111000000000011100122111121112121122122212112121221121221212121121212212222112211112122211211111111111111", "positions_angstrom": [[1.5, 6.109, 8.701], [10.193, 1.914, 11.919], [9.631, 9.789, 12.038], [9.453, 1.032, 5.374], [8.777, 7.258, 11.782], [4.208, 8.184, 6.38], [9.647, 2.476, 6.169], [8.771, 5.785, 11.142], [10.092, 8.256, 11.74], [3.573, 9.392, 10.476], [7.596, 3.886, 9.616], [3.072, 6.487, 8.568], [7.533, 4.379, 8.071], [7.351, 5.189, 10.605], [8.498, 3.562, 5.756], [2.8, 2.696, 7.694], [2.343, 1.686, 10.023], [1.111, 3.794, 10.973], [3.419, 5.917, 12.676], [9.347, 2.106, 7.732], [7.524, 4.675, 6.484], [10.075, 3.411, 11.274], [7.769, 8.031, 7.813], [3.611, 4.04, 10.573], [6.704, 9.218, 7.843], [0.12, 6.908, 9.066], [1.513, 0.786, 18.438], [3.265, 4.152, 5.609], [8.193, 6.123, 6.1], [9.105, 8.671, 5.573], [2.482, 2.932, 11.048], [5.522, 2.636, 12.513], [9.186, 0.523, 9.86], [6.347, 1.808, 11.418], [9.963, 10.041, 5.886], [0.976, 9.902, 5.366], [5.645, 8.907, 6.658], [2.952, 1.328, 8.558], [5.55, 0.447, 11.138], [2.883, 2.499, 12.537], [2.424, 2.128, 18.423], [3.629, 5.504, 11.233], [9.176, 0.713, 11.457], [4.231, 2.475, 13.518], [9.667, 5.831, 9.78], [2.338, 2.895, 6.137], [7.765, 1.274, 11.992], [3.705, 6.592, 10.065], [4.294, 3.504, 14.714], [3.351, 7.867, 7.733], [0.69, 3.065, 6.005], [9.98, 10.101, 7.508], [4.397, 5.188, 6.248], [4.852, 10.134, 9.94], [5.915, 9.123, 9.253], [1.501, 3.336, 19.022], [5.934, 4.643, 6.044], [2.359, 10.478, 5.982], [3.961, 5.355, 7.816], [3.424, 9.337, 5.56], [2.252, 0.192, 7.614], [2.692, 1.472, 5.387], [4.458, 0.77, 8.822], [8.807, 7.499, 6.706], [10.143, 7.243, 7.57], [4.354, 6.725, 5.633], [0.145, 8.148, 10.132], [9.068, 3.291, 10.01], [6.56, 2.718, 10.063], [9.003, 0.622, 8.29], [7.481, 0.161, 7.86], [0.809, 7.759, 12.664], [3.6, 5.053, 24.232], [4.75, 3.302, 24.657], [7.476, 8.62, 20.545], [4.749, 2.352, 16.453], [10.035, 3.324, 18.865], [10.092, 8.638, 16.286], [9.999, 3.312, 24.661], [2.153, 7.065, 18.555], [2.7, 2.387, 16.824], [9.596, 5.203, 18.994], [2.307, 3.31, 24.608], [9.231, 8.153, 14.496], [5.07, 5.054, 22.843], [-0.134, 8.86, 18.374], [6.663, 1.978, 15.919], [5.069, 8.555, 22.841], [9.996, 10.311, 24.656], [5.084, 3.996, 19.523], [7.554, 10.309, 24.606], [7.596, 8.559, 22.649], [5.07, 1.557, 22.838], [4.044, 5.59, 19.976], [2.305, 10.307, 24.604], [8.891, 7.267, 20.117], [1.06, 6.869, 20.866], [2.349, 1.562, 22.648], [9.256, 1.444, 19.029], [2.347, 8.561, 22.644], [6.221, 3.134, 20.962], [4.747, 10.306, 24.653], [4.744, 6.804, 24.656], [4.985, 3.953, 17.481], [8.024, 1.37, 17.212], [0.935, 10.312, 23.13], [0.157, 6.934, 18.98], [7.598, 5.058, 22.651], [9.995, 6.808, 24.657], [6.548, 9.105, 18.802], [7.553, 6.812, 24.607], [8.751, 10.226, 20.655], [6.188, 3.306, 23.131], [5.111, 10.411, 19.266], [0.938, 3.312, 23.133], [8.915, 10.32, 16.436], [3.875, 8.942, 19.683], [7.599, 1.561, 22.65], [6.203, 10.471, 20.986], [7.557, 3.309, 24.608], [0.032, 10.393, 19.61], [3.597, 8.555, 24.229], [8.848, 8.559, 24.234], [8.002, 5.391, 20.529], [6.184, 6.806, 23.132], [8.851, 5.058, 24.235], [2.303, 6.811, 24.6], [3.603, 1.555, 24.232], [6.541, 6.838, 21.02], [7.722, 1.604, 20.58], [6.186, 10.307, 23.131], [-0.181, 8.561, 22.844], [1.119, 10.207, 21.065], [1.361, 9.16, 15.637], [3.891, 2.054, 19.174], [8.871, 3.369, 20.573], [8.851, 1.561, 24.236], [2.958, 7.244, 20.356], [-0.179, 1.564, 22.845], [2.348, 5.056, 22.646], [0.933, 6.81, 23.128], [9.312, 2.925, 17.001], [6.665, 1.473, 18.758], [-0.181, 5.06, 22.842], [6.796, 4.957, 19.068], [2.474, 8.524, 11.868], [2.192, 5.486, 15.846], [5.335, 7.855, 14.113], [2.864, 9.881, 16.738], [7.31, 8.099, 14.306], [0.618, 1.587, 14.956], [4.095, 1.075, 14.33], [-0.298, 6.78, 16.909], [9.444, 4.653, 12.133], [7.779, 5.06, 16.162], [4.636, 0.263, 17.191], [5.136, 7.083, 17.517], [4.717, 9.71, 14.173]]}, "run_times": ["melt and quench of 2 cells with the learned potential PET-MAD, 64 runs (158 atoms): 2,548 to 8,130 s each on 4 vCPUs (AMD EPYC, Intel Xeon).", "r²SCAN relaxation, 119 runs (158 atoms): 164 to 1,508 s each on 16 vCPUs (AMD EPYC, Intel Xeon).", "HSE06 single point, 3 runs (158 atoms): 474 to 675 s each on 16 vCPUs (AMD EPYC)."]}